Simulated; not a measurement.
{"title": "Electromigration: the electrons' wind on dissolved Ni as it jumps into a vacancy of Ru", "method": "Plane-wave PAW DFT, at 570 eV with a Fermi–Dirac smearing of 0.1 eV and no spin–orbit coupling, in a cell of 72 sites at the cold lattice. r²SCAN relaxed this named jump's ends, from shaken starts, and its path, by a nudged elastic band of five images, and searched its start and top for lower electronic states. Other routes through the crystal weren't searched here. On a spline through that band, and with no further relaxation, 17 images (half of them by symmetry) gave self-consistent Hamiltonians on 6×6×6 k-points, which the program projected on s, p and d orbitals on 2×2×2. The highest energy is that of a parabola through the top three. The wind is from our own script, and not from that program. It sets each Hamiltonian into the infinite crystal, solves for the scattered waves at the Fermi level (broadened by 0.06 eV) to all orders, fills them as a current would with one relaxation time for all, in both spins, and sums their work on the atom and its yielding neighbours. Between images it interpolates the Hamiltonians by a cubic, and takes more points of that wherever the force peaks. PBEsol and RPBE take the same path, scaled to each one's own volume of the crystal, and start from the same spin state. This is a jump in the bulk, whereas atoms in a thin line mostly move along its boundaries and faces.", "our tests": "From cells of 64 sites to ones of 108 or 125, r²SCAN's K changed by 1 to 11% for the own atoms of Al, Cu and Mo, by 9 µΩ·cm (over half of a value near zero) for Rh's, and by 40% for Ni in NiAl. From about 100 sites to twice as many, it changed by 7% for that jump and by 4% for one of Al in CuAl2. Twice as many images changed it by 2% or less for Mn in Cu and Nb in Al3Nb, by 3 and 12 µΩ·cm (17% and nearly all, of values near zero) for Ir in IrAl and Rh in RhSi, and by 6 to 48% for Co in Cu, Rh, Ir, W and Co2Si, whose electronic state seems to switch on the way. A band of 11 images changed it by at most 5% in five crooked jumps, and twice the broadening raised Mo's by 11%. On unrelaxed jumps in PBEsol, a rough second route through the program's own linear response gave the force at the top within about 15% in Cu and Al and 35% in Mo. The single relaxation time is untested, and matters most where electrons and holes nearly cancel.", "lab check": "This method missed its lab check. Against 14 firmly measured effective charges times resistivities, nearly all in noble or simple metals, the main method had the wrong sign in 1 (sodium, whose cold cell distorted), and erred by a factor of 1.7 on average, with a wrong sign counted as tenfold. Against 14 less certain ones it had the wrong sign in 4, and the factor was 3.3. In transition metals its sign was wrong in 3 of 4. Most measurements include the direct force, and laboratories differ severalfold. We found none for Ru, Mo, Rh, Ir, W or a compound.", "host": {"formula": "Ru", "structure": "hcp", "space group": "P6_3/mmc (194)", "a, b and c in r²SCAN, Å": [2.705, 2.705, 4.264]}, "jump": {"sites": "from the Ru site to another", "length, Å": 2.64, "in units of a, b and c": [0.33, 0.67, 0.5], "its path, in r²SCAN": "With its copies this jump leads through the whole crystal."}, "result": {"about": "K is the current's work over the whole jump, divided by the jump's length, the charge e and the current density. It's negative where the atom is pushed along the electrons' flow, towards the anode, and K over the metal's resistivity is the wind's part of this jump's effective charge Z*. The field's direct force isn't in it. An element's measured Z* combines all the jumps that carry it through the crystal, and a solute's also has the flow of vacancies around it.", "the wind's coefficient K, in µΩ·cm, for a current along the jump": {"r²SCAN": 22, "PBEsol": 3, "RPBE": 6}, "K with the Fermi level 0.05 eV lower and higher, in r²SCAN": [25, 19], "direction": "The direction is uncertain, as a value lies within 20 µΩ·cm of zero or changes sign with the Fermi level. K's real sign may be the opposite, since this method often had the wrong sign against the few, uncertain measurements in transition metals. This record's doubts may reach the sign too.", "K for other currents, over the jump's length in their direction, in r²SCAN": {"along c": 13, "across c": 39}, "the size of its mean force at 10 MA/cm², in r²SCAN, eV/µm": 0.022, "the highest energy over the start, with no current, eV": {"r²SCAN": 1.64, "PBEsol": 1.77, "RPBE": 1.56}, "rates": {"about": "The common logarithm of (kT/h) exp(−E/kT), per second, for this jump once the vacancy is there, with the highest energy as E. The prefactor is assumed, so it may be a power of ten or two off. In our tests, larger cells changed such barriers by up to 7%, or by up to about 2.5 powers of ten at 105 °C.", "105 °C": {"r²SCAN": -9.0, "PBEsol": -10.7, "RPBE": -7.9}, "400 °C": {"r²SCAN": 0.9, "PBEsol": -0.1, "RPBE": 1.5}}}, "along the path, in r²SCAN": {"the atom's progress along the jump at each image, Å": [-0.01, 0.15, 0.31, 0.48, 0.64, 0.81, 0.98, 1.15, 1.32, 1.49, 1.66, 1.83, 2.0, 2.17, 2.33, 2.49, 2.65], "energy at each image, eV": [0.0, 0.07, 0.25, 0.52, 0.83, 1.16, 1.44, 1.6, 1.64, 1.6, 1.44, 1.16, 0.83, 0.52, 0.25, 0.07, 0.0], "K in each stretch between images, µΩ·cm": [-119, -85, -34, 29, 87, 119, 102, 56, 56, 102, 119, 87, 29, -33, -85, -119], "its nearest atoms in r²SCAN, Å": {"at the start": ["3 Ru at 2.62", "2 Ru at 2.64", "2 Ru at 2.66", "2 Ru at 2.68", "2 Ru at 2.69"], "at the top": ["4 Ru at 2.41"]}, "its moment at each image, μB": [0.0, 0.0, 0.0, 0.0, 0.0, 0.0, 0.4, 0.7, 0.8, 0.7, 0.4, 0.0, 0.0, 0.0, 0.0, 0.0, 0.0], "the whole defect's resistivity, µΩ·cm per at.%": {"by our script, with Ziman's formula, along the jump": {"at the start": 8.02, "at the middle image": 11.2}, "at the start, as a mean over directions": {"by that formula": 8.63, "by the program's own solver, in r²SCAN": 8.4}}}, "doubts": ["Some of these results are doubtful; see the notes after them."], "series": ["The electrons' wind on dissolved Ni in conductors for wiring", "The electrons' wind on atoms that jump 2.64 Å into a vacancy of Ru"], "structures, in r²SCAN": {"crystal": {"primitive vectors, Å": [[2.7045, 0.0, 0.0], [-1.3523, 2.3422, 0.0], [0.0, 0.0, 4.2635]], "atoms, Å": ["Ru 0 1.5615 1.0659", "Ru 1.3523 0.7807 3.1976"], "supercell, in primitive vectors": [[2, 4, 0], [-4, -2, 0], [0, 0, 3]]}, "the jump's two sites, Å": [[0.0, 1.5615, 1.0659], [0.0, 3.1229, 3.1976]], "the atom and its nearest at the start, from its first site": ["Ni 0 -0.003 -0.005", "Ru 0 1.534 -2.127", "Ru -1.326 -0.75 2.129", "Ru 1.325 -0.75 2.129", "Ru -1.338 -0.778 -2.139", "Ru 1.338 -0.778 -2.139", "Ru 1.307 2.312 0.016", "Ru -1.307 2.312 0.016", "Ru -2.682 0.004 0.014", "Ru 2.682 0.004 0.015", "Ru 1.344 -2.335 -0.003", "Ru -1.345 -2.335 -0.003", "Ru 2.696 1.558 -2.114", "Ru -2.696 1.558 -2.114", "Ru 2.691 1.565 2.129", "Ru -2.691 1.565 2.13", "Ru 0 -3.127 -2.124", "Ru 0 -3.123 2.131", "Ru 0 -0.002 -4.264", "Ru 0 0.042 4.262"], "the atom and its nearest at the top, from its first site": ["Ni 0 0.781 1.066", "Ru 1.382 2.402 -0.06", "Ru -1.382 -0.841 2.191", "Ru 1.382 -0.841 2.191", "Ru -1.382 2.402 -0.06", "Ru 2.643 1.545 2.12", "Ru -2.643 0.017 0.012", "Ru -2.643 1.544 2.12", "Ru 2.643 0.017 0.012", "Ru 0 0.023 4.253", "Ru 0 1.539 -2.121", "Ru 1.35 -2.336 -0.002", "Ru -1.35 3.897 2.134", "Ru 1.35 3.897 2.134", "Ru -1.35 -2.336 -0.002", "Ru 1.318 2.324 4.263", "Ru -1.318 -0.762 -2.131", "Ru 1.318 -0.762 -2.131", "Ru -1.318 2.324 4.263", "Ru 0 4.685 0.006", "Ru 0 -3.123 2.125"]}, "notes_on_the_results": {"doubts": ["The search found moments, which the wind's runs have, but the path was relaxed without them."]}, "run_times": ["r²SCAN relaxation of the perfect crystal (2 atoms): 9 s on 8 vCPUs (AMD EPYC).", "r²SCAN relaxations and nudged elastic band in the DFT code (71 atoms): 5,305 s on 16 vCPUs (AMD EPYC).", "r²SCAN single points along a jump, with their models in local orbitals, in the DFT code, in which at least one calculation stopped for want of memory (72 atoms): 240 s on 16 vCPUs (AMD EPYC).", "r²SCAN single points along a jump, with their models in local orbitals, in the DFT code (71 atoms): 584 s on one H100.", "PBEsol stresses of the perfect crystal, for its volume, in the DFT code (2 atoms): 14 s on 8 vCPUs (AMD EPYC).", "PBEsol single points along a jump, with their models in local orbitals, in the DFT code, in which at least one calculation stopped for want of memory (72 atoms): 548 s on 16 vCPUs (AMD EPYC).", "PBEsol single points along a jump, with their models in local orbitals, in the DFT code (71 atoms): 292 s on one H100.", "RPBE stresses of the perfect crystal, for its volume, in the DFT code (2 atoms): 15 s on 8 vCPUs (AMD EPYC).", "RPBE single points along a jump, with their models in local orbitals, in the DFT code, in which at least one calculation stopped for want of memory (72 atoms): 443 s on 16 vCPUs (Intel Xeon).", "RPBE single points along a jump, with their models in local orbitals, in the DFT code (71 atoms): 314 s on one H100.", "r²SCAN residual resistivity in the DFT code, in which at least one calculation stopped for want of memory: 130 s on 16 vCPUs (AMD EPYC).", "r²SCAN residual resistivity in the DFT code (71 atoms): 41 s on one H200."]}